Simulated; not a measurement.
{"formula": "Ba4Tb2Cd3S10", "space_group": "Cmc2_1", "property": "electric field gradients and quadrupole couplings", "method": {"name": "r²SCAN+rVV10", "program": "our DFT code", "known_error": "In our tests on 74 crystals, 83 quadrupole couplings of various elements lay typically 10% from the measured ones, and within 25% four times in five, though small ones can be far off."}, "notes": ["The gradients are for atoms at rest. Vzz is the tensor's principal value of largest size. A coupling is the size of eQVzz/h, for the isotope's tabulated quadrupole moment Q (Stone, IAEA, INDC(NDS)-0833, 2021). A site's number counts its element's sites in the structure's order.", "Any hyperfine field from the 4f moments of Tb is left out.", "The remaining notes are on the crystal's structure and ground state.", "Tb is calculated as trivalent, with its 4f electrons held in the core, so their moment and levels are left out. Its PAW file is pslibrary's, regenerated with an added f projector that was set by agreement with VASP.", "The gap in r²SCAN+rVV10 is usually too narrow, but the 4f levels that are left out, above all Pr's and Tb's, can really lie inside a wide gap, and make the real one narrower still."], "caution": "Some of these results are doubtful; see the notes after them.", "structure": {"cell": {"a": 4.154, "b": 17.915, "c": 26.622}, "sites": [["Ba", "4a", 0, 0.0754, 0], ["Ba", "4a", 0, 0.0969, 0.1824], ["Ba", "4a", 0, 0.3371, 0.9542], ["Ba", "4a", 0, 0.3401, 0.2349], ["Tb", "4a", 0, 0.0041, 0.3434], ["Tb", "4a", 0, 0.42, 0.0975], ["Cd", "4a", 0, 0.2814, 0.575], ["Cd", "4a", 0, 0.3372, 0.8053], ["Cd", "4a", 0, 0.3437, 0.3876], ["S", "4a", 0, 0.0758, 0.6651], ["S", "4a", 0, 0.0915, 0.5279], ["S", "4a", 0, 0.1514, 0.8332], ["S", "4a", 0, 0.1571, 0.3619], ["S", "4a", 0, 0.2674, 0.1116], ["S", "4a", 0, 0.2865, 0.7209], ["S", "4a", 0, 0.2926, 0.4754], ["S", "4a", 0, 0.4268, 0.5905], ["S", "4a", 0, 0.4823, 0.7763], ["S", "4a", 0, 0.4892, 0.4143]], "relaxed_in": "r²SCAN+rVV10", "starting_structure": "a calculated one from the Materials Project"}, "values": {"sites": {"Ba1": {"Vzz_1e21_V_per_m2": -5.39, "asymmetry": 0.52, "isotope": "137Ba", "quadrupole_coupling_size_MHz": 30.8, "highest_NQR_line_MHz": 16.1}, "Ba2": {"Vzz_1e21_V_per_m2": -10.9, "asymmetry": 0.46, "isotope": "137Ba", "quadrupole_coupling_size_MHz": 62.2, "highest_NQR_line_MHz": 32.2}, "Ba3": {"Vzz_1e21_V_per_m2": 4.46, "asymmetry": 0.82, "isotope": "137Ba", "quadrupole_coupling_size_MHz": 25.5, "highest_NQR_line_MHz": 14.1}, "Ba4": {"Vzz_1e21_V_per_m2": 6.43, "asymmetry": 0.2, "isotope": "137Ba", "quadrupole_coupling_size_MHz": 36.7, "highest_NQR_line_MHz": 18.5}, "Tb1": {"Vzz_1e21_V_per_m2": null}, "Tb2": {"Vzz_1e21_V_per_m2": null}, "Cd1": {"Vzz_1e21_V_per_m2": -11.3, "asymmetry": 0.85}, "Cd2": {"Vzz_1e21_V_per_m2": -11.9, "asymmetry": 0.67}, "Cd3": {"Vzz_1e21_V_per_m2": 8.22, "asymmetry": 0.34}, "S1": {"Vzz_1e21_V_per_m2": 1.92, "asymmetry": 0.67, "Vzz_axis": "along a", "isotope": "33S", "quadrupole_coupling_size_MHz": 3.22, "highest_NQR_line_MHz": 1.73}, "S2": {"Vzz_1e21_V_per_m2": 2.02, "asymmetry": 0.27, "Vzz_axis": "along a", "isotope": "33S", "quadrupole_coupling_size_MHz": 3.39, "highest_NQR_line_MHz": 1.71}, "S3": {"Vzz_1e21_V_per_m2": -6.1, "asymmetry": 0.71, "Vzz_axis": "towards a neighbouring Tb", "isotope": "33S", "quadrupole_coupling_size_MHz": 10.2, "highest_NQR_line_MHz": 5.54}, "S4": {"Vzz_1e21_V_per_m2": 4.88, "asymmetry": 0.96, "Vzz_axis": "along a", "isotope": "33S", "quadrupole_coupling_size_MHz": 8.19, "highest_NQR_line_MHz": 4.68}, "S5": {"Vzz_1e21_V_per_m2": -6.25, "asymmetry": 0.48, "Vzz_axis": "at 89° to its shortest bond (to Cd)", "isotope": "33S", "quadrupole_coupling_size_MHz": 10.5, "highest_NQR_line_MHz": 5.44}, "S6": {"Vzz_1e21_V_per_m2": 8.78, "asymmetry": 0.09, "Vzz_axis": "towards a neighbouring Cd", "isotope": "33S", "quadrupole_coupling_size_MHz": 14.7, "highest_NQR_line_MHz": 7.38}, "S7": {"Vzz_1e21_V_per_m2": 10.7, "asymmetry": 0.02, "Vzz_axis": "towards a neighbouring Cd", "isotope": "33S", "quadrupole_coupling_size_MHz": 18.0, "highest_NQR_line_MHz": 9.02}, "S8": {"Vzz_1e21_V_per_m2": 4.29, "asymmetry": 0.57, "Vzz_axis": "along its bonds to Cd and Tb", "isotope": "33S", "quadrupole_coupling_size_MHz": 7.19, "highest_NQR_line_MHz": 3.79}, "S9": {"Vzz_1e21_V_per_m2": 3.27, "asymmetry": 0.33, "Vzz_axis": "towards a neighbouring Cd", "isotope": "33S", "quadrupole_coupling_size_MHz": 5.49, "highest_NQR_line_MHz": 2.79}, "S10": {"Vzz_1e21_V_per_m2": 2.93, "asymmetry": 0.6, "Vzz_axis": "towards a neighbouring Cd", "isotope": "33S", "quadrupole_coupling_size_MHz": 4.91, "highest_NQR_line_MHz": 2.6}}}, "ground_state": {"method": "r²SCAN+rVV10", "program": "our DFT code", "energy_above_hull_meV_per_atom": 8, "magnetic_order_without_4f_moments": "none"}, "notes_on_the_results": {"notes": ["In 10²¹ V/m², Vzz comes out as −3.96 (asymmetry 0.68) at Tb1 and −4.92 (asymmetry 0.62) at Tb2. That isn't given as a value, since the 4f electrons are frozen as a round shell, which leaves out their own gradient.", "By Löwdin's projections, S5's p orbital along the axis of Vzz holds 1.72 electrons, and the two across it 1.64 each on average; S6's p orbital along the axis of Vzz holds 1.56 electrons, and the two across it 1.66 each on average; S7's p orbital along the axis of Vzz holds 1.60 electrons, and the two across it 1.70 each on average. These counts move charge from anions to cations, so they compare only between sites with like neighbours, and to about 0.03 electron. In our tests an imbalance of under 0.2 electron followed the gradient poorly.", "Where the asymmetry is near 1, Vzz's sign and axis say little."]}, "run_times": {"this_property": ["Our DFT code, r²SCAN+rVV10 single point with electric field gradients (38 atoms, 48 k-points): 60 s on 16 vCPUs (AMD EPYC).", "Our DFT code, r²SCAN+rVV10 single point (38 atoms, 48 k-points): 93 s on 16 vCPUs (AMD EPYC).", "Together these used 41 vCPU-minutes."]}}